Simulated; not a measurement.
{"formula": "Tl2Co3Cl8", "space_group": "C2/m", "property": "effective masses", "method": {"name": "r²SCAN+U+rVV10 without spin–orbit coupling or phonons, as the bare bands' conductivity masses, averaged over each edge's carriers at 300 K", "program": "The DFT code and BoltzTraP2 26.3.1"}, "notes": ["A carrier's mass is the harmonic mean over directions.", "The distance to the next band is the least at one k-point, among the states within 0.1 eV of the edge.", "The moments are held in their order, which a real crystal may have lost at 300 K. Another order, even of nearly the same energy, can halve or double a heavy mass.", "Values are capped at 50 mₑ. A heavier mass is only rough, and the interpolation's noise can make it far too light.", "These masses can depend strongly on the U, and with the same U two codes differed by a quarter in one of our tests. Real carriers in such a crystal may hop as small polarons, which are left out.", "The remaining notes are on the crystal's structure and ground state.", "In our tests on five chlorides and bromides, the gap in r²SCAN with a U was up to 1.5 eV too narrow.", "r²SCAN+U+rVV10 can choose the wrong magnetic order, or give one to a crystal that really has none."], "caution": "Some of these results are doubtful; see the notes after them.", "structure": {"cell": {"a": 15.127, "b": 7.265, "c": 6.306, "beta": 106.16}, "sites": [["Tl", "4i", 0.2654, 0, 0.8337], ["Co", "2a", 0, 0, 0], ["Co", "4h", 0, 0.2551, 0.5], ["Cl", "4i", 0.0941, 0, 0.3961], ["Cl", "4i", 0.3987, 0, 0.5499], ["Cl", "8j", 0.0892, 0.2359, 0.8852]], "relaxed_in": "r²SCAN+U+rVV10 (U = 2.3 eV on Co)", "starting_structure": "a calculated one from the Alexandria database"}, "values": {"electron_mass_mₑ": "over 50", "electron_masses_by_direction_mₑ": {"along b": "over 50", "along c": "over 50", "normal to the bc plane": "over 50"}, "electron_density_of_states_mass_mₑ": 18, "effective_density_of_conduction_states_at_300_K_per_cm3": 1.9e+21, "distance_to_the_next_conduction_band_of_its_spin_eV": 0.0, "hole_mass_mₑ": 1.6, "hole_masses_by_direction_mₑ": {"at 12° from a": 0.76, "along b": 3.5, "at 12° from the normal to the ab plane": 3.8}, "hole_density_of_states_mass_mₑ": 2.0, "effective_density_of_valence_states_at_300_K_per_cm3": 7e+19, "distance_to_the_next_valence_band_of_its_spin_eV": 0.23}, "ground_state": {"method": "r²SCAN+U+rVV10", "program": "dft", "energy_above_hull_meV_per_atom": 47, "magnetic_order": "antiferromagnetic"}, "notes_on_the_results": {"notes": ["Electrons: 53 mₑ along b, 110 along c and 3000 normal to the bc plane, with a harmonic mean of 110. Their density-of-states mass, with all bands and valleys, is 17.7 mₑ. At the edge's own wavevector, the next band of its spin lies 0.09 eV higher. Among the states within 0.1 eV of the edge, that vertical distance falls to zero.", "The magnetic cell is twice as large as the crystal's primitive cell. That folds the bands, so the next band can be the same one, brought from another wavevector."], "on_the_method": {"known_error": "We have no test on magnets or on bands as narrow as its electrons', whose masses depend strongly on the functional and the U, and whose real carriers often hop as small polarons."}}, "run_times": {"this_property": ["r²SCAN+U+rVV10 single point with band energies, 7 runs (26 atoms, 60 k-points, spin-polarised): from 77 s (bands at 30 k-points) to 5.3 min (bands at 185 k-points) on 16 vCPUs (Intel Xeon), summing to 21 min.", "BoltzTraP2, band interpolation and Boltzmann transport (26 atoms, 18 bands, 448 irreducible k-points): 6 s on 4 vCPUs (Intel Xeon).", "Together these used 5.5 vCPU-hours."]}}